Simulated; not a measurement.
{"series": "Grain boundaries in W (bcc): the misorientation of the (310) twin, on other planes through [001]", "what_changes": "the plane's inclination to (310)", "about": "These values are gathered from the members' own records, and the series may have further members that aren't given here. A pair of members is compared in the methods that have both. The methods disagree on it if two put it in opposite orders, each by more than any stated margin, and it's otherwise too close to tell if one is within that margin. Signs are counted likewise. A percentage is null where the mean size is within the margin. Agreement between methods doesn't show that they're right.", "quantities": [{"quantity": "the boundary's energy, in J/m²", "methods_and_checks": ["DFT at 0 K in the DFT code, on the lowest form that a search with potentials found, but for any that was set aside. r²SCAN relaxed it, and PBEsol and RPBE are single points, scaled to their own bulk volumes. The parted faces keep the boundary's repeat, with no larger reconstruction, and may keep part of the boundary. This sort missed its lab check, of clean boundaries in metals. The median of three of our higher-energy boundaries stood for a polycrystal. The energies were measured hot, and ours are at 0 K. Works of separation are unchecked."], "members": [{"member": "0.0°, Σ5 (310)[001] symmetric tilt boundary", "r²SCAN": 2.387, "PBEsol": 2.286, "RPBE": 2.12}, {"member": "18.4°, Σ5 (430)/(100)[001] asymmetric tilt boundary", "r²SCAN": 2.833, "PBEsol": 2.708, "RPBE": 2.519}, {"member": "26.6°, Σ5 (110)/(7-10)[001] asymmetric tilt boundary", "r²SCAN": 2.904, "PBEsol": 2.751, "RPBE": 2.569}, {"member": "33.7°, Σ5 (790)/(11 -3 0)[001] asymmetric tilt boundary", "r²SCAN": 2.915, "PBEsol": 2.765, "RPBE": 2.579}, {"member": "45.0°, Σ5 (210)[001] symmetric tilt boundary", "r²SCAN": 2.856, "PBEsol": 2.702, "RPBE": 2.534}], "agreement": {"margin": 0.02, "all methods": {"on_each_member's_sign": {"agree": 5, "disagree": 0}, "on_each_pair's_order": {"agree": 8, "disagree": 0, "too_close_to_tell": 2}}, "PBEsol against r²SCAN": {"on_each_member's_sign": {"agree": 5, "disagree": 0}, "on_each_pair's_order": {"agree": 8, "disagree": 0, "too_close_to_tell": 2}, "mean_difference": -0.137, "mean_absolute_difference_as_percent_of_the_mean_size": 4.9, "mean_absolute_difference_in_changes_between_members_as_percent_of_their_mean_size": 11.9}, "RPBE against r²SCAN": {"on_each_member's_sign": {"agree": 5, "disagree": 0}, "on_each_pair's_order": {"agree": 8, "disagree": 0, "too_close_to_tell": 2}, "mean_difference": -0.315, "mean_absolute_difference_as_percent_of_the_mean_size": 11.3, "mean_absolute_difference_in_changes_between_members_as_percent_of_their_mean_size": 14.1}}}, {"quantity": "the work of separation, in J/m²", "methods_and_checks": ["DFT at 0 K in the DFT code, on the lowest form that a search with potentials found, but for any that was set aside. r²SCAN relaxed it, and PBEsol and RPBE are single points, scaled to their own bulk volumes. The parted faces keep the boundary's repeat, with no larger reconstruction, and may keep part of the boundary. This sort missed its lab check, of clean boundaries in metals. The median of three of our higher-energy boundaries stood for a polycrystal. The energies were measured hot, and ours are at 0 K. Works of separation are unchecked."], "members": [{"member": "0.0°, Σ5 (310)[001] symmetric tilt boundary", "r²SCAN": 5.77, "PBEsol": 5.93, "RPBE": 5.03}, {"member": "18.4°, Σ5 (430)/(100)[001] asymmetric tilt boundary", "r²SCAN": 5.29, "PBEsol": 5.45, "RPBE": 4.59}, {"member": "26.6°, Σ5 (110)/(7-10)[001] asymmetric tilt boundary", "r²SCAN": 4.94, "PBEsol": 5.12, "RPBE": 4.29}, {"member": "33.7°, Σ5 (790)/(11 -3 0)[001] asymmetric tilt boundary", "r²SCAN": 5.01, "PBEsol": 5.21, "RPBE": 4.36}, {"member": "45.0°, Σ5 (210)[001] symmetric tilt boundary", "r²SCAN": 5.21, "PBEsol": 5.43, "RPBE": 4.53}], "agreement": {"margin": 0.04, "all methods": {"on_each_member's_sign": {"agree": 5, "disagree": 0}, "on_each_pair's_order": {"agree": 9, "disagree": 0, "too_close_to_tell": 1}}, "PBEsol against r²SCAN": {"on_each_member's_sign": {"agree": 5, "disagree": 0}, "on_each_pair's_order": {"agree": 9, "disagree": 0, "too_close_to_tell": 1}, "mean_difference": 0.184, "mean_absolute_difference_as_percent_of_the_mean_size": 3.5, "mean_absolute_difference_in_changes_between_members_as_percent_of_their_mean_size": 8.2}, "RPBE against r²SCAN": {"on_each_member's_sign": {"agree": 5, "disagree": 0}, "on_each_pair's_order": {"agree": 10, "disagree": 0}, "mean_difference": -0.684, "mean_absolute_difference_as_percent_of_the_mean_size": 13.0, "mean_absolute_difference_in_changes_between_members_as_percent_of_their_mean_size": 11.9}}}, {"quantity": "the excess volume, in Å³/Å²", "methods_and_checks": ["DFT at 0 K in the DFT code, on the lowest form that a search with potentials found, but for any that was set aside. r²SCAN relaxed it, and PBEsol and RPBE are single points, scaled to their own bulk volumes. The parted faces keep the boundary's repeat, with no larger reconstruction, and may keep part of the boundary. This sort missed its lab check, of clean boundaries in metals. The median of three of our higher-energy boundaries stood for a polycrystal. The energies were measured hot, and ours are at 0 K. Works of separation are unchecked."], "members": [{"member": "0.0°, Σ5 (310)[001] symmetric tilt boundary", "r²SCAN": 0.31}, {"member": "18.4°, Σ5 (430)/(100)[001] asymmetric tilt boundary", "r²SCAN": 0.32}, {"member": "26.6°, Σ5 (110)/(7-10)[001] asymmetric tilt boundary", "r²SCAN": 0.32}, {"member": "33.7°, Σ5 (790)/(11 -3 0)[001] asymmetric tilt boundary", "r²SCAN": 0.32}, {"member": "45.0°, Σ5 (210)[001] symmetric tilt boundary", "r²SCAN": 0.3}]}]}